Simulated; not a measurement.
{"formula": "PdCrPaO6", "space_group": "P-31c", "property": "orbital make-up of the electronic states", "method": {"name": "r²SCAN, with Löwdin's projections of the states", "program": "our DFT code", "known_error": "In our tests on 61 crystals, our DFT code and VASP agreed within 0.05 eV on a centre and 1 point on a share nine times in ten, but another choice of orbitals often changes a share by 10 to 60% of itself, and typically moves a centre by 0.1 eV, or by 0.3 for an early metal's d and 0.7 for a metal's p."}, "notes": ["Our DFT code projects the states on free atoms' orbitals, made orthogonal by Löwdin's method, and our own script averages over energy, so counts and shares are approximate.", "A shell's centre is the mean energy of the middle 80% of its filled states, over all its element's atoms, and its marks are the means around their 10% and 90% points. Its count includes its share of the bonds, so a formally empty shell has one too.", "What a shell has below the lowest energy that is counted, as in the 2s bands of N, O and F, is left out, so its count can be short.", "Energies are from the valence-band top, and states are counted down to −12 eV. A shell may have gaps between its marks, so its centre is a mean and needn't be a level. Weight in a distant band can pull a mark far out, and the centre too.", "In reality the 5f states of Pa are much changed by spin–orbit coupling and by correlation, which are left out, so their figures are only a rough guide.", "The shares of the highest filled and the lowest empty state are means over any states that are degenerate with them. Those within 0.3 eV can differ, since a flatter band nearby can outweigh that state.", "The rest of the states lies in shells that aren't named, such as most elements' outer s, or in no orbital, as between the atoms. Most metals' empty p shells aren't projected on, so their neighbours' counts and shares take in part of that weight.", "The d shell of Pa is wide enough to take in part of the neighbours' states, so its weight in the filled states can be too high.", "The remaining notes are on the crystal's structure and ground state.", "Few compounds of Pa have been made, so a missing competing phase is likelier than usual.", "r²SCAN can choose the wrong magnetic order, or give one to a crystal that really has none."], "caution": "The crystal's structure or ground state is in some doubt; see the notes after the results.", "structure": {"cell": {"a": 5.234, "c": 8.774}, "sites": [["Pd", "2c", "1/3", "2/3", 0.25], ["Cr", "2b", 0, 0, 0], ["Pa", "2d", "2/3", "1/3", 0.25], ["O", "12i", 0.0196, 0.3313, 0.1217]], "relaxed_in": "r²SCAN", "starting_structure": "a calculated one from the Alexandria database"}, "values": {"filled_shells": {"Pd 4d": {"electrons_per_atom": 7.9, "centre_eV": -4.48, "lower_mark_eV": -6.4, "upper_mark_eV": -1.5}, "Cr 3d": {"electrons_per_atom": 4.0, "centre_eV": -2.12, "lower_mark_eV": -5.3, "upper_mark_eV": -0.2}, "Pa 6d": {"electrons_per_atom": 1.5, "centre_eV": -4.42, "lower_mark_eV": -6.2, "upper_mark_eV": -1.6}, "Pa 5f": {"electrons_per_atom": 1.6, "centre_eV": -2.57, "lower_mark_eV": -5.0, "upper_mark_eV": -0.9}, "O 2p": {"electrons_per_atom": 4.7, "centre_eV": -3.34, "lower_mark_eV": -5.9, "upper_mark_eV": -1.2}}, "shares_within_0.3_eV_of_the_valence_band_top_percent": {"Cr 3d": 52, "O 2p": 37, "Pa 5f": 3, "Pd 4d": 3, "Pa 6d": 2, "the rest": 3}, "shares_within_0.3_eV_of_the_conduction_band_bottom_percent": {"O 2p": 38, "Pd 4d": 34, "Cr 3d": 17, "Pa 5f": 4, "Pa 6d": 1, "the rest": 7}, "shares_of_the_highest_filled_state_percent": {"Cr 3d": 50, "O 2p": 41, "Pa 5f": 4, "Pd 4d": 1, "the rest": 2}, "shares_of_the_lowest_empty_state_percent": {"Pd 4d": 39, "O 2p": 34, "Cr 3d": 15, "Pa 5f": 5, "the rest": 7}}, "ground_state": {"method": "r²SCAN", "program": "our DFT code", "energy_above_hull_meV_per_atom": 189, "magnetic_order": "antiferromagnetic"}, "notes_on_the_results": {"notes": ["The remaining notes are on the crystal's structure and ground state.", "A non-collinear magnetic order, of which none was calculated, is likely to be lower.", "Without a U, the gap in r²SCAN of a compound with moments on an open d shell can be several times too narrow."]}, "run_times": {"this_property": ["Our DFT code, r²SCAN single point with density of states (36 atoms, 96 k-points, 462-point k-mesh for the density of states, spin-polarised): 2.8 min on 16 vCPUs (Intel Xeon)."]}}